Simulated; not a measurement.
{"film": "fluorosilicate glass (SiOF) with 7% F", "guest": "Hf", "charge": "+1", "method": "Plane-wave PAW DFT in our DFT code, at Γ, in fixed periodic cells with one added atom of the guest. Many starts were proposed by a learned potential, and r²SCAN found every structure here, with a cutoff of 330 eV, coarse grids and a held total spin. Energies are single points at those structures, with a free spin and the program's search for lower electronic states, in r²SCAN, r²SCAN+rVV10 and PBEsol at 570 eV, and in HSE06 and DD-PBE0 at 510 eV. (The cutoffs are smooth, and the program's warnings quote their upper ends, 10% higher.) Another method may prefer another site, spin or path than r²SCAN's. DD-PBE0 is PBE0 with 1/ε∞ of exact exchange, here 0.48. A full shell with a wide gap was tested for a magnetic state only in r²SCAN. There is no spin–orbit coupling, and no thermal or zero-point term. A cell's highest filled and lowest empty Kohn–Sham levels are given where they lie at the guest, shifted for its images, which can put them outside the gap.", "cells": "The film is modelled by 5 periodic cells, with no surface, which were chosen from 12 for a low energy and a wide gap. Each was built from chosen groups, with no dangling bond, by Wooten, Winer and Weaire's bond switching on our own rough springs, at a chosen 2.1 g/cm³, so its chemistry is assumed, and a deposited film has more defects. The learned potential PET-MAD-S 1.6 then relaxed each, with or without a brief anneal, and kept whichever of 50 or more local disturbances lowered it, and r²SCAN+rVV10 relaxed it to zero stress. This record uses 3 of them.", "check_against_measurements": "This film and charge haven't been checked. In the method's main check, which it missed, singly charged ions' barriers in SiO₂ and As₂Se₃ were about a quarter too low. Six looser comparisons were from 56% too low to 31% too high, and four disputed or doubtful measurements were missed by factors of 2 to 9.", "known_errors": "Cells' barriers scatter by a median 21% of their mean. A missed chain leaves a barrier too high, and a missed site too low. Searched twice as hard from another seed, 11 barriers under 2.8 eV moved by a mean of 7% (37% at worst). Higher ones are usually too high: 11 moved by a mean of 12% (39% at worst), mostly downwards. The RPA, at r²SCAN's structures, differed from 113 full shells' barriers by a mean of 4%, and VASP's r²SCAN from 14 barriers by 1%. In cells four times as large, 9 barriers at charge +1 moved by a mean of 1.4%, and 3 other saddles weren't found again. Real films have rarer and deeper traps, and other defects, than a few small cells do.", "film_alone": {"atoms_in_a_cell": {"Si": 36, "F": 8, "O": 68}, "density_g_per_cm3": 2.2, "r²SCAN_permittivity_at_Γ_as_a_median_of_three_cells": {"static": 3.58, "optical": 2.07}, "gap_at_Γ_eV": {"r²SCAN": 6.57, "r²SCAN+rVV10": 6.45, "PBEsol": 5.86, "HSE06": 7.68, "DD-PBE0": 10.86}}, "definitions": "A cell's barrier is the highest top on the lowest chain of hops found that takes the guest from its lowest site to a site at least 10 Å away, and counts from the lowest site. The search, in r²SCAN, pulled the guest from the low sites in many directions, ran elastic bands between some of them, converged the saddles that mattered, and relaxed to both sides of each. The other methods were run only at the first site and r²SCAN's one or two highest tops, so they can miss their own highest. It's that atom's own barrier, with no field and no other defect. The charge is the whole cell's, and the barrier has no correction for its images. The film's strain energy is that of its atoms as they stand, with the guest taken away, over the untouched film. Its lasting change compares the last site with the first, each emptied and relaxed. Two of the film's atoms count as bonded up to 0.33 Å over their covalent radii's sum, unless both are Si, Ge, B or P and they share two or more N, O or C neighbours. A bond is listed as broken or made only if their distance also changes by over 0.5 Å, and a metal's contacts with metals, Si or Ge aren't listed.", "this_charge's_mean_energy_over_the_stablest_at_mid-gap_eV": {"r²SCAN": 0.0, "HSE06": 0.0}, "mean_barrier_eV": {"r²SCAN": 3.5, "r²SCAN+rVV10": 3.48, "PBEsol": 3.54, "HSE06": 3.59, "DD-PBE0": 3.68}, "methods_spread_percent_of_r²SCAN's": 6, "methods_agree_on_the_cells'_order": false, "rates": {"about": "log₁₀ of the rate a second of such a move, from each method's mean barrier, with an assumed prefactor of 10¹³ a second, no field, and the film and the charge unchanged. An error of 0.2 eV is 1.5 powers of ten at 400 °C.", "100 °C": {"r²SCAN": -34.3, "r²SCAN+rVV10": -34.0, "PBEsol": -34.8, "HSE06": -35.5, "DD-PBE0": -36.7, "r²SCAN's_slowest_and_fastest_cells": [-44.5, -28.4]}, "400 °C": {"r²SCAN": -13.2, "r²SCAN+rVV10": -13.1, "PBEsol": -13.5, "HSE06": -13.9, "DD-PBE0": -14.6, "r²SCAN's_slowest_and_fastest_cells": [-18.9, -9.9]}}, "by_cell": {"cell 1": {"search": "5 paths that a learned potential proposed, 486 pulls (91 of them drawing together atoms of the film that had lost a bond) and 6 bands met 292 sites and 45 converged saddles, in 19,770 force calls, of which the last 8,049 gained little or nothing.", "barrier_eV": {"r²SCAN": 3.06, "r²SCAN+rVV10": 3.06, "PBEsol": 3.32, "HSE06": 3.17, "DD-PBE0": 3.25}, "r²SCAN": {"lowest_site": {"film's_bonds_changed": {"broken": {"Si–F": 1}}, "neighbours_Å": "F 1.86, O 2.39, O 2.40, O 2.44, O 2.47, Si 2.69", "guest's_Bader_charge_e": 1.99, "cell's_moment_μB": 1.0, "guest's_Hirshfeld_moment_μB": 0.75, "highest_filled_level": {"over_the_film's_valence_edge_eV": 3.43, "share_on_the_guest": 0.67}, "lowest_empty_level": {"over_the_film's_valence_edge_eV": 5.06, "share_on_the_guest": 0.59}, "film's_strain_energy_eV": 8.0, "atoms_within_3.6_Å_of_the_guest_xyz": "F 1.62 0.39 -0.83; O -2.07 0.51 -1.08; O 0.55 -2.16 -0.90; O -1.46 -1.89 0.49; O -1.04 2.22 0.31; Si 1.10 0.26 2.44; Si -2.56 1.77 -0.09; Si -0.62 -3.12 -0.24; O 1.36 3.10 0.35; O 2.22 1.49 2.31; Si 2.16 -2.52 -1.23"}, "highest_top": {"distance_from_the_lowest_site_Å": 8.5, "film's_bonds_changed_since_then": "none", "neighbours_Å": "F 1.87, O 2.27, O 2.52, O 2.81", "guest's_Bader_charge_e": 1.63, "cell's_moment_μB": 1.0, "guest's_Hirshfeld_moment_μB": 1.59, "highest_filled_level": {"over_the_film's_valence_edge_eV": 3.19, "share_on_the_guest": 0.78}, "film's_strain_energy_eV": 7.66, "atoms_within_3.6_Å_of_the_guest_xyz": "F 1.17 -0.30 -1.42; O -2.18 -0.43 0.45; O 0.32 0.36 2.47; O -0.83 -2.46 1.08; Si -2.20 -1.72 1.53; O 2.38 1.69 1.52; F 0.00 2.07 -2.55; O -2.32 2.06 1.13; Si 1.99 0.56 2.59; Si -3.17 0.91 0.41; O 2.65 -0.80 2.10"}, "hops": [{"top_eV": 1.7, "neighbours_at_the_top_Å": "F 1.86, O 2.43, O 2.43, Si 2.65, O 2.68, O 2.99", "next_site_eV": 0.45, "neighbours_there_Å": "F 1.88, O 2.11, O 2.25, O 2.33, F 2.34", "guest_moves_Å": 3.0, "film's_largest_move_Å": 6.0, "lesser_sites_passed": 2}, {"top_eV": 2.49, "top_is": "the highest point of a pull or a band, as no saddle converged", "neighbours_at_the_top_Å": "F 1.86, O 2.15, F 2.31, O 2.34, O 2.38", "next_site_eV": 0.44, "neighbours_there_Å": "F 1.87, F 2.17, O 2.41, O 2.44, Si 2.77", "guest_moves_Å": 1.0, "film's_largest_move_Å": 1.7}, {"top_eV": 1.72, "neighbours_at_the_top_Å": "F 1.88, F 2.11, F 2.17, O 2.24, O 2.49", "next_site_eV": 1.2, "neighbours_there_Å": "F 1.89, O 2.06, F 2.19, O 2.31, O 2.32, F 2.39", "guest_moves_Å": 3.9, "film's_largest_move_Å": 5.9, "lesser_sites_passed": 3}, {"top_eV": 2.12, "neighbours_at_the_top_Å": "F 1.88, O 2.06, F 2.18, O 2.25, O 2.67, O 2.69, O 2.72", "next_site_eV": 1.19, "neighbours_there_Å": "F 1.90, O 2.07, O 2.13, F 2.17, F 2.29", "guest_moves_Å": 0.7, "film's_largest_move_Å": 2.6, "lesser_sites_passed": 4}, {"top_eV": 2.89, "neighbours_at_the_top_Å": "F 1.88, O 2.18, O 2.23, O 2.28, O 2.88", "next_site_eV": 2.28, "neighbours_there_Å": "F 1.88, O 2.28, F 2.35, O 2.52", "guest_moves_Å": 2.2, "film's_largest_move_Å": 0.8, "lesser_sites_passed": 4}, {"top_eV": 3.06, "neighbours_at_the_top_Å": "F 1.87, O 2.27, O 2.52, O 2.81", "next_site_eV": 0.23, "neighbours_there_Å": "F 1.86, O 2.26, O 2.31, O 2.31, Si 2.74", "guest_moves_Å": 7.4, "film's_largest_move_Å": 5.6, "lesser_sites_passed": 6}], "film's_bonds_changed_at_the_end": "none", "lasting_change_in_the_film_eV": 0.0}}, "cell 2": {"search": "499 pulls (89 of them drawing together atoms of the film that had lost a bond) and 13 bands met 312 sites and 12 converged saddles, in 21,912 force calls, of which the last 7,693 gained little or nothing.", "barrier_eV": {"r²SCAN": 3.19, "r²SCAN+rVV10": 3.18, "PBEsol": 3.19, "HSE06": 3.27, "DD-PBE0": 3.19}, "r²SCAN": {"lowest_site": {"film's_bonds_changed": {"broken": {"Si–F": 1, "Si–O": 1}}, "neighbours_Å": "F 1.88, O 1.90, O 2.26, O 2.34, O 2.42, O 2.47", "guest's_Bader_charge_e": 2.54, "cell's_moment_μB": 1.0, "guest's_Hirshfeld_moment_μB": 0.33, "highest_filled_level": {"over_the_film's_valence_edge_eV": 2.31, "share_on_the_guest": 0.25}, "lowest_empty_level": {"over_the_film's_valence_edge_eV": 3.99, "share_on_the_guest": 0.27}, "film's_strain_energy_eV": 12.45, "atoms_within_3.6_Å_of_the_guest_xyz": "F -1.42 1.22 -0.23; O 1.23 0.27 -1.43; O 1.14 1.62 1.09; O 0.21 -2.30 0.36; O -1.62 -1.52 -0.98; O 1.93 -0.82 1.30; Si 1.29 0.42 2.41; Si 1.63 -2.42 1.25; Si -1.20 -2.93 -0.24; Si 2.71 0.58 -2.00; F -2.36 0.37 2.58"}, "highest_top": {"distance_from_the_lowest_site_Å": 4.5, "film's_bonds_changed_since_then": {"made": {"Si–F": 1, "Si–O": 1}}, "neighbours_Å": "F 2.04, O 2.12, O 2.24, F 2.31", "guest's_Bader_charge_e": 1.69, "cell's_moment_μB": 1.0, "guest's_Hirshfeld_moment_μB": 0.47, "highest_filled_level": {"over_the_film's_valence_edge_eV": 2.13, "share_on_the_guest": 0.45}, "lowest_empty_level": {"over_the_film's_valence_edge_eV": 3.49, "share_on_the_guest": 0.43}, "film's_strain_energy_eV": 5.0, "atoms_within_3.6_Å_of_the_guest_xyz": "F 1.48 -1.39 0.19; O -1.74 0.17 -1.20; O -0.32 2.06 -0.82; F 0.70 0.46 2.15; Si -1.69 -1.66 -1.47; Si 2.69 -0.65 -0.99; Si -1.84 1.76 -1.52; Si 1.02 2.84 -1.48; O 3.37 0.40 0.03; O -1.10 -3.14 -1.03; O 2.21 2.72 -0.41; O -2.40 1.86 1.85"}, "hops": [{"top_eV": 1.31, "neighbours_at_the_top_Å": "O 1.91, O 1.93, O 2.09, F 2.09, F 2.76, O 2.81", "next_site_eV": 0.57, "neighbours_there_Å": "O 1.91, O 1.93, O 2.14, F 2.29, O 2.47", "guest_moves_Å": 2.3, "film's_largest_move_Å": 1.7, "lesser_sites_passed": 3}, {"top_eV": 2.43, "top_is": "the highest point of a pull or a band, as no saddle converged", "neighbours_at_the_top_Å": "O 1.90, O 1.99, F 2.18, O 2.18", "next_site_eV": 1.1, "neighbours_there_Å": "O 1.90, O 2.15, F 2.17, Si 2.55", "guest_moves_Å": 1.4, "film's_largest_move_Å": 1.9}, {"top_eV": 3.19, "neighbours_at_the_top_Å": "F 2.04, O 2.12, O 2.24, F 2.31", "next_site_eV": 0.29, "neighbours_there_Å": "F 1.87, O 2.24, O 2.46, F 2.47, Si 2.70, O 2.80", "guest_moves_Å": 1.4, "film's_largest_move_Å": 2.4, "lesser_sites_passed": 4}, {"top_eV": 1.73, "top_is": "the highest point of a pull or a band, as no saddle converged", "neighbours_at_the_top_Å": "F 1.88, O 2.09, F 2.43, O 2.44, Si 2.53, O 2.63", "next_site_eV": 0.77, "neighbours_there_Å": "F 1.87, O 2.23, O 2.38, O 2.48, Si 2.58", "guest_moves_Å": 2.3, "film's_largest_move_Å": 0.8, "lesser_sites_passed": 4}, {"top_eV": 3.03, "neighbours_at_the_top_Å": "F 1.84, O 2.15, O 2.19, O 2.51, O 2.81, O 2.89", "next_site_eV": 2.34, "neighbours_there_Å": "F 1.87, O 2.15, O 2.23, O 2.30, O 2.34", "guest_moves_Å": 4.3, "film's_largest_move_Å": 3.1, "lesser_sites_passed": 1}, {"top_eV": 3.17, "neighbours_at_the_top_Å": "F 1.86, O 2.17, O 2.18, O 2.46, F 2.79, O 2.89", "next_site_eV": 2.41, "neighbours_there_Å": "F 1.86, O 2.23, O 2.25, O 2.35, O 2.40, O 2.49", "guest_moves_Å": 4.8, "film's_largest_move_Å": 3.7, "lesser_sites_passed": 2}], "film's_bonds_changed_at_the_end": {"broken": {"Si–F": 1}, "made": {"Si–F": 1, "Si–O": 1}}, "lasting_change_in_the_film_eV": 4.11}}, "cell 3": {"search": "7 paths that a learned potential proposed, 436 pulls (109 of them drawing together atoms of the film that had lost a bond) and 21 bands met 321 sites and 42 converged saddles, in 23,783 force calls, of which the last 7,960 gained little or nothing.", "barrier_eV": {"r²SCAN": 4.26, "r²SCAN+rVV10": 4.19, "PBEsol": 4.12, "HSE06": 4.34, "DD-PBE0": 4.61}, "r²SCAN": {"lowest_site": {"film's_bonds_changed": {"broken": {"Si–O": 2}, "made": {"Si–Si": 1}}, "neighbours_Å": "O 1.91, O 1.93, O 2.18, O 2.37", "cell's_moment_μB": 1.0, "guest's_Hirshfeld_moment_μB": 0.81, "highest_filled_level": {"over_the_film's_valence_edge_eV": 2.34, "share_on_the_guest": 0.72}, "lowest_empty_level": {"over_the_film's_valence_edge_eV": 4.6, "share_on_the_guest": 0.54}, "film's_strain_energy_eV": 9.42, "atoms_within_3.6_Å_of_the_guest_xyz": "O 0.76 0.47 -1.69; O -0.71 1.55 0.91; O 0.70 -0.88 1.87; O 1.12 -2.08 -0.15; Si 1.56 -2.25 1.43; Si 2.26 0.79 -2.22; Si -0.48 3.10 1.29; Si 0.41 -0.25 3.40; O 3.20 0.86 -0.91; O -3.00 1.02 -1.46"}, "highest_top": {"distance_from_the_lowest_site_Å": 6.0, "film's_bonds_changed_since_then": {"broken": {"Si–Si": 1, "Si–F": 1}, "made": {"Si–O": 2}}, "neighbours_Å": "F 1.94, O 2.11, O 2.28, O 2.45, O 2.48, O 2.69", "guest's_Bader_charge_e": 2.15, "cell's_moment_μB": 1.0, "guest's_Hirshfeld_moment_μB": 0.8, "highest_filled_level": {"over_the_film's_valence_edge_eV": 2.74, "share_on_the_guest": 0.71}, "lowest_empty_level": {"over_the_film's_valence_edge_eV": 3.88, "share_on_the_guest": 0.69}, "film's_strain_energy_eV": 10.73, "atoms_within_3.6_Å_of_the_guest_xyz": "F 0.27 1.92 0.14; O 1.21 0.37 -1.69; O 1.97 -0.38 1.10; O -1.09 1.32 -1.76; O 0.22 0.74 2.36; O -2.11 1.55 0.57; Si 1.85 0.95 2.14; Si -2.40 1.90 -1.02; Si 0.14 1.35 -3.09; Si 3.10 -1.40 0.36; Si 2.84 0.40 -1.99; O 2.22 -2.73 0.21; O 2.44 2.20 1.33"}, "hops": [{"top_eV": 3.28, "neighbours_at_the_top_Å": "O 1.90, O 2.13, O 2.33, O 2.34, O 2.35", "next_site_eV": 1.97, "neighbours_there_Å": "O 1.87, O 1.91, F 2.30, O 2.50", "guest_moves_Å": 2.2, "film's_largest_move_Å": 1.7, "lesser_sites_passed": 2}, {"top_eV": 3.26, "top_is": "the highest point of a pull or a band, as no saddle converged", "neighbours_at_the_top_Å": "O 1.94, O 2.03, F 2.35, O 2.44, O 2.57", "next_site_eV": 1.31, "neighbours_there_Å": "O 1.92, O 2.10, O 2.14, F 2.24, O 2.42", "guest_moves_Å": 1.3, "film's_largest_move_Å": 1.5}, {"top_eV": 2.86, "top_is": "the highest point of a pull or a band, as no saddle converged", "neighbours_at_the_top_Å": "O 1.96, O 2.17, O 2.20, F 2.21, F 2.53, O 2.61, O 2.67", "next_site_eV": 1.45, "neighbours_there_Å": "F 1.90, O 2.12, O 2.13, O 2.29, O 2.35, O 2.99", "guest_moves_Å": 3.6, "film's_largest_move_Å": 2.5, "lesser_sites_passed": 4}, {"top_eV": 4.26, "top_is": "the highest point of a pull or a band, as no saddle converged", "neighbours_at_the_top_Å": "F 1.94, O 2.11, O 2.28, O 2.45, O 2.48, O 2.69", "next_site_eV": 1.73, "neighbours_there_Å": "F 1.89, O 1.95, O 2.36, Si 2.62, O 2.63", "guest_moves_Å": 3.7, "film's_largest_move_Å": 6.5}, {"top_eV": 3.17, "top_is": "the highest point of a pull or a band, as no saddle converged", "neighbours_at_the_top_Å": "F 1.86, O 2.27, O 2.44, O 2.49, O 2.78", "next_site_eV": 1.46, "neighbours_there_Å": "F 1.86, F 2.21, O 2.25, O 2.59, Si 2.66", "guest_moves_Å": 3.0, "film's_largest_move_Å": 2.2, "lesser_sites_passed": 3}, {"top_eV": 4.09, "neighbours_at_the_top_Å": "F 1.91, F 2.26, O 2.34, O 2.47, O 2.47, O 2.74", "next_site_eV": 3.62, "neighbours_there_Å": "F 1.87, O 2.22, O 2.22, F 2.26, O 2.33, O 2.52", "guest_moves_Å": 6.2, "film's_largest_move_Å": 5.3, "lesser_sites_passed": 5}], "film's_bonds_changed_at_the_end": {"broken": {"Si–Si": 1, "Si–F": 1}, "made": {"Si–O": 2}}, "lasting_change_in_the_film_eV": 1.41}}}, "doubts": ["Some of these results are doubtful; see the notes after them."], "notes_on_the_results": {"doubts": ["At the highest top in cell 1, in r²SCAN, PBEsol, HSE06 and DD-PBE0, much of the spin lies in the film, away from the guest.", "In cell 1 the guest leaves the film damaged, so a lower way probably exists, which may be a collective one.", "In cell 2 the guest leaves the film damaged, so a lower way probably exists, which may be a collective one.", "The highest top in cell 3 is the highest point of a pull or a band, as no saddle converged, so it's rough.", "In cell 3 the guest leaves the film damaged, so a lower way probably exists, which may be a collective one."]}, "run_times": ["further relaxations at one charge, in r²SCAN at the searches' cutoff, in our DFT code, 3 runs (113 atoms): 158 to 205 s each on one H100.", "a stretch of the search for hops, in r²SCAN at the searches' cutoff, in our DFT code, 8 runs (113 atoms): 585 to 4,240 s each on one H100.", "searches for saddles and their ends with a learned potential, and not DFT, 6 runs (113 atoms): 301 to 651 s each on one shared H100.", "saddles from proposed paths, in r²SCAN at the searches' cutoff, in our DFT code, 2 runs (113 atoms): 310 to 578 s each on one H100.", "single points in r²SCAN, with the search for lower states, in our DFT code, 12 runs (112 to 113 atoms): 60 to 955 s each on 8 vCPUs (AMD EPYC 9755).", "single points in r²SCAN, then r²SCAN+rVV10, then PBEsol, with the search for lower states, in our DFT code, 9 runs (113 atoms): 179 to 536 s each on 8 vCPUs (AMD EPYC 9755).", "single points in HSE06, then DD-PBE0, with the search for lower states, in our DFT code, 9 runs (113 atoms): 31 to 54 s each on one H100.", "relaxations of the film with the guest taken out, in r²SCAN at the searches' cutoff, in our DFT code, 3 runs (112 atoms): 399 to 703 s each on 4 vCPUs (AMD EPYC 9755).", "bands that could complete a lower chain, in r²SCAN at the searches' cutoff, in our DFT code (113 atoms): 187 s on one H100."]}